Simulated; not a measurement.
{"material": "amorphous SiO₂/largely crystalline HfO₂ with an oxide layer of 75% Be and 25% Ge", "family": "dipole layers between amorphous silica and largely crystalline hafnia", "design": {"dopant": "Be", "codopant": "Ge", "share": 25}, "added_cations_1e14_per_cm2": {"Be": 5.44, "Ge": 1.81}, "method": "Learned potentials made this structure. NEP89 quenched the two films, and PET-MAD relaxed them, and then, with every mass set to 25 u, melted the middle of the stack at 5000 K, held it at 3200 K for 4.5 ps, cooled it to 1400 K in 9 ps and then to 100 K, and relaxed it. r²SCAN at 500 eV (PAW, Γ point, dipole correction) then relaxed it for up to 12 steps, towards 0.12 eV/Å. Atoms tagged 0 stayed where the potentials put them, and those tagged 2 moved as one body. The undoped stacks' and crystalline oxides' values were calculated beforehand in the DFT code, with the same PAW files. A threshold shift is the vacuum step of a blank, which is the same stack with a layer of HfO₂, less this stack's.", "check_against_measurements": "This method missed its check: for six elements, differences between mean shifts were 0.32 V off, where 0.25 was allowed and predicting no change gives 0.44. That supports a large change's direction, and not its size. The other quantities are unchecked. No measured shift was compared for Be. No measured shift was compared for Ge.", "limits": "There is no silicon channel, gate metal or fixed charge, and the layer was put at the interface by hand. The potentials have no explicit long-range electrostatics. PET-MAD's energies favour large dipoles more than r²SCAN's do, so it probably exaggerates differences between layers. The slab's free faces can set its gap. The melt's height is fixed by an assumed volume for each oxide, which the added thickness mostly repeats.", "note": "This is one small glass. Its step scatters from glass to glass by 0.6 to 1.2 V, depending on the layer, so only the mean of many is a prediction. A state's shares are as the DFT code divides it among the atoms, and another division would give other shares.", "zero_of_the_shifts": "The blank only adds HfO₂ to HfO₂, which should shift nothing, yet its vacuum step lies 0.26 ± 0.05 V from that of the stack with no layer, for an unknown cause. So the zero of these shifts is unsure by about that much, and those from the blank were mostly more negative than the measured ones.", "threshold_shift_of_all_cells_V": {"mean": 0.095, "standard_error": 0.079, "cells": 124, "mean_from_the_stack_with_no_layer": 0.355}, "r2SCAN": {"vacuum_step_hafnia_less_silica_eV": -1.859, "slab_gap_eV": 3.557, "highest_filled_state_shares": {"Si": 0.02, "O": 0.94, "Hf": 0.0, "Be": 0.04, "Ge": 0.0}, "lowest_empty_state_shares": {"Si": 0.0, "O": 0.39, "Hf": 0.61, "Be": 0.0, "Ge": 0.0}, "threshold_shift_V": 0.254, "largest_force_left_eV_per_angstrom": 0.096, "dopants": {"Be": {"effective_coordination_number": 2.95, "oxygen_bond_angstrom": 1.572, "share_of_its_oxygens_on_Si": 0.57, "share_of_its_oxygens_on_Hf": 0.43}, "Ge": {"effective_coordination_number": 3.96, "oxygen_bond_angstrom": 1.757, "share_of_its_oxygens_on_Si": 0.5, "share_of_its_oxygens_on_Hf": 0.62}}, "Si_O_Si_bridges": 40, "oxygens_on_one_Si": 16, "O_O_bonds": 0}, "structure_from_the_learned_potentials": {"cell_angstrom": [10.5, 10.5, 28.0], "elements": "Si Si O O Si O O Si O Si Si Si O O O O Si Si O O O O Si O O O O O Si O Si O O O O O Si O Si O Si O O O O O O O O O Si O Si Si Si Si O Si O O O O O Si Si O O O O O O Si O Hf O Hf O O O O O O O O O Hf O Hf Hf O O O O O O Hf Hf O Hf Hf O O O O O O Hf Hf O Hf Hf Hf O O Hf O Hf O O Hf O Hf O O Hf Hf O Hf O O O O O O Hf O O O O Hf O Hf O O Be O Be O O O Be Be O O Ge Be Be O O O Ge O", "tags": "011000010001101000101101010110100101011010111000000101110001111011010101222121111121211212211212111121122221112122212222222212112221112211221111111111111111111111", "positions_angstrom": [[4.136, 7.156, 6.372], [8.954, 9.947, 15.456], [7.823, 2.084, 10.899], [8.192, 3.64, 8.69], [0.783, 10.255, 6.024], [3.46, 0.611, 9.056], [5.888, 6.121, 8.591], [4.074, 6.266, 11.702], [10.328, 5.417, 7.969], [1.398, 2.364, 6.518], [1.23, 7.497, 5.943], [5.584, 7.485, 14.044], [9.348, 9.957, 11.094], [1.045, 3.868, 6.094], [2.773, 2.79, 10.227], [9.166, 0.664, 8.889], [3.33, 0.616, 7.449], [4.938, 7.411, 8.988], [6.871, 6.954, 15.152], [4.761, 0.127, 6.91], [3.92, 1.205, 14.488], [7.35, 9.952, 15.672], [5.347, 4.935, 7.569], [3.109, 0.755, 11.897], [4.253, 4.158, 8.478], [10.062, 2.152, 17.115], [7.31, 9.97, 7.125], [1.198, 6.258, 9.958], [9.267, 8.348, 10.942], [4.71, 5.647, 6.253], [8.641, 3.372, 10.218], [0.608, 2.029, 7.899], [0.932, 1.259, 5.389], [1.142, 0.671, 10.12], [3.703, 7.352, 7.931], [4.249, 4.78, 11.078], [5.804, 9.42, 7.194], [6.688, 0.104, 11.329], [9.342, 4.667, 12.654], [8.168, 1.87, 6.744], [0.041, 1.489, 9.302], [9.794, 10.191, 6.62], [7.491, 2.053, 16.799], [1.646, 2.086, 13.761], [2.537, 6.568, 12.139], [0.265, 6.257, 5.5], [1.03, 7.616, 7.573], [5.348, 8.243, 6.125], [2.071, 10.156, 7.042], [5.714, 8.797, 8.697], [7.937, 3.423, 7.117], [10.134, 2.766, 10.192], [8.584, 0.428, 7.368], [2.662, 1.169, 10.382], [4.173, 3.577, 10.013], [1.018, 6.402, 11.577], [6.418, 3.913, 6.94], [10.377, 4.962, 6.407], [2.784, 7.264, 5.515], [4.504, 7.337, 10.541], [10.487, 7.634, 11.829], [8.558, 4.648, 11.19], [5.343, 2.462, 10.352], [0.256, 6.779, 8.738], [2.609, 0.836, 13.494], [7.752, 8.02, 11.362], [2.973, 2.084, 6.819], [9.611, 7.73, 9.408], [0.846, 8.879, 5.173], [0.395, 5.062, 12.292], [8.918, 4.305, 6.162], [6.272, 1.713, 11.474], [3.558, 0.313, 22.763], [10.178, 7.311, 21.299], [6.044, 2.061, 20.999], [8.687, 5.459, 18.678], [6.041, 5.56, 21.006], [4.77, 7.256, 19.015], [4.811, 0.289, 19.213], [7.55, 0.375, 18.828], [1.479, 7.172, 15.179], [9.43, 5.905, 16.591], [0.792, 9.059, 21.007], [2.502, 4.52, 15.022], [0.79, 5.562, 21.013], [1.014, 5.494, 16.088], [2.246, 0.284, 18.923], [2.265, 2.062, 22.391], [6.304, 0.08, 17.298], [8.806, 3.81, 22.768], [8.767, 2.066, 20.804], [7.134, 8.521, 17.85], [10.091, 0.384, 19.183], [3.52, 2.068, 20.807], [5.012, 1.748, 17.14], [10.177, 3.811, 21.296], [3.652, 1.852, 18.69], [2.281, 7.405, 18.54], [9.043, 2.664, 15.276], [8.694, 2.118, 18.631], [6.042, 9.06, 21.004], [7.368, 3.665, 18.788], [9.855, 3.888, 19.169], [3.518, 9.059, 20.811], [3.556, 3.81, 22.766], [8.764, 5.56, 20.811], [2.264, 5.56, 22.396], [3.337, 9.031, 18.67], [4.716, 9.235, 17.216], [8.788, 9.147, 18.715], [2.263, 9.059, 22.394], [0.878, 0.645, 17.473], [8.806, 0.313, 22.758], [8.805, 7.311, 22.769], [7.513, 9.059, 22.392], [1.778, 4.9, 17.777], [10.181, 0.311, 21.291], [6.365, 3.81, 22.817], [3.515, 5.56, 20.809], [7.514, 2.062, 22.388], [3.555, 7.31, 22.764], [4.93, 0.311, 21.293], [6.367, 0.313, 22.817], [1.115, 3.809, 22.823], [3.332, 5.668, 18.669], [7.512, 5.559, 22.394], [9.566, 7.279, 19.12], [6.172, 3.771, 17.15], [1.118, 0.312, 22.817], [1.115, 7.313, 22.827], [6.364, 7.311, 22.82], [0.185, 3.878, 15.202], [7.546, 4.208, 15.591], [2.53, 1.92, 16.939], [4.927, 3.81, 21.292], [8.767, 9.057, 20.809], [4.471, 3.763, 19.016], [9.61, 9.88, 16.991], [0.793, 2.063, 21.004], [4.927, 7.309, 21.293], [4.599, 7.596, 15.297], [5.654, 7.318, 17.025], [6.931, 5.763, 17.638], [9.381, 0.826, 14.756], [1.525, 3.396, 14.489], [5.036, 6.325, 13.013], [8.216, 0.397, 10.877], [5.907, 2.217, 12.925], [4.482, 5.375, 16.876], [8.859, 5.87, 13.661], [4.987, 2.333, 14.091], [6.762, 9.033, 11.949], [5.986, 8.76, 13.214], [9.024, 3.26, 13.344], [1.16, 8.856, 15.012], [3.835, 1.934, 15.961], [3.906, 4.587, 15.569], [1.711, 9.608, 16.528], [4.817, 3.346, 15.321], [1.974, 9.869, 13.824], [8.21, 5.817, 15.264], [9.874, 8.803, 14.738]]}, "structure_after_r2SCAN": {"cell_angstrom": [10.5, 10.5, 28.0], "elements": "Si Si O O Si O O Si O Si Si Si O O O O Si Si O O O O Si O O O O O Si O Si O O O O O Si O Si O Si O O O O O O O O O Si O Si Si Si Si O Si O O O O O Si Si O O O O O O Si O Hf O Hf O O O O O O O O O Hf O Hf Hf O O O O O O Hf Hf O Hf Hf O O O O O O Hf Hf O Hf Hf Hf O O Hf O Hf O O Hf O Hf O O Hf Hf O Hf O O O O O O Hf O O O O Hf O Hf O O Be O Be O O O Be Be O O Ge Be Be O O O Ge O", "tags": "011000010001101000101101010110100101011010111000000101110001111011010101222121111121211212211212111121122221112122212222222212112221112211221111111111111111111111", "positions_angstrom": [[4.136, 7.156, 6.372], [8.78, 10.05, 15.108], [7.838, 2.131, 10.848], [8.192, 3.64, 8.69], [0.783, 10.255, 6.024], [3.46, 0.611, 9.056], [5.888, 6.121, 8.591], [4.06, 6.24, 11.651], [10.328, 5.417, 7.969], [1.398, 2.364, 6.518], [1.23, 7.497, 5.943], [5.521, 7.59, 13.818], [9.378, 9.983, 11.082], [1.045, 3.868, 6.094], [2.742, 2.797, 10.185], [9.166, 0.664, 8.889], [3.33, 0.616, 7.449], [4.938, 7.411, 8.988], [6.802, 7.132, 14.912], [4.761, 0.127, 6.91], [3.843, 1.223, 14.322], [7.178, 10.062, 15.327], [5.347, 4.935, 7.569], [3.163, 0.749, 11.798], [4.253, 4.158, 8.478], [9.895, 2.25, 16.79], [7.31, 9.97, 7.125], [1.225, 6.271, 9.937], [9.292, 8.378, 10.916], [4.71, 5.647, 6.253], [8.669, 3.41, 10.191], [0.608, 2.029, 7.899], [0.932, 1.259, 5.389], [1.131, 0.664, 10.102], [3.703, 7.352, 7.931], [4.217, 4.745, 11.07], [5.804, 9.42, 7.194], [6.718, 0.114, 11.119], [9.302, 4.794, 12.493], [8.168, 1.87, 6.744], [0.041, 1.502, 9.298], [9.794, 10.191, 6.62], [7.315, 2.156, 16.47], [1.585, 2.125, 13.525], [2.549, 6.58, 12.126], [0.265, 6.257, 5.5], [1.03, 7.616, 7.573], [5.348, 8.243, 6.125], [2.071, 10.156, 7.042], [5.714, 8.797, 8.697], [7.937, 3.423, 7.117], [10.151, 2.782, 10.189], [8.584, 0.428, 7.368], [2.644, 1.179, 10.333], [4.153, 3.564, 9.985], [1.042, 6.439, 11.545], [6.418, 3.913, 6.94], [10.377, 4.962, 6.407], [2.784, 7.264, 5.515], [4.476, 7.329, 10.518], [10.524, 7.676, 11.8], [8.589, 4.788, 11.01], [5.337, 2.46, 10.268], [0.256, 6.779, 8.738], [2.544, 0.862, 13.328], [7.768, 8.049, 11.296], [2.973, 2.084, 6.819], [9.626, 7.74, 9.397], [0.846, 8.879, 5.173], [0.391, 5.102, 12.24], [8.918, 4.305, 6.162], [6.295, 1.704, 11.352], [3.397, 0.438, 22.413], [10.017, 7.436, 20.949], [5.883, 2.187, 20.649], [8.546, 5.57, 18.351], [5.881, 5.686, 20.656], [4.616, 7.388, 18.693], [4.642, 0.419, 18.88], [7.395, 0.487, 18.492], [1.302, 7.239, 14.898], [9.322, 5.992, 16.321], [0.632, 9.184, 20.657], [2.376, 4.611, 14.688], [0.63, 5.687, 20.662], [0.896, 5.528, 15.775], [2.081, 0.415, 18.6], [2.104, 2.187, 22.041], [6.153, 0.209, 16.957], [8.646, 3.935, 22.418], [8.606, 2.192, 20.454], [6.991, 8.661, 17.512], [9.939, 0.502, 18.836], [3.359, 2.193, 20.457], [4.858, 1.895, 16.854], [10.017, 3.936, 20.946], [3.485, 1.98, 18.364], [2.151, 7.512, 18.165], [8.869, 2.746, 14.987], [8.529, 2.225, 18.297], [5.882, 9.185, 20.654], [7.226, 3.784, 18.45], [9.707, 3.998, 18.824], [3.358, 9.184, 20.46], [3.395, 3.936, 22.416], [8.604, 5.685, 20.461], [2.103, 5.685, 22.046], [3.164, 9.164, 18.317], [4.562, 9.376, 16.903], [8.644, 9.265, 18.366], [2.103, 9.185, 22.044], [0.727, 0.764, 17.139], [8.646, 0.439, 22.408], [8.644, 7.436, 22.419], [7.352, 9.184, 22.042], [1.652, 4.966, 17.48], [10.02, 0.436, 20.941], [6.204, 3.935, 22.467], [3.354, 5.685, 20.459], [7.354, 2.187, 22.038], [3.394, 7.435, 22.414], [4.77, 0.437, 20.943], [6.207, 0.438, 22.467], [0.954, 3.934, 22.473], [3.195, 5.781, 18.33], [7.352, 5.685, 22.044], [9.423, 7.406, 18.786], [5.999, 3.907, 16.849], [0.957, 0.437, 22.467], [0.954, 7.438, 22.477], [6.204, 7.437, 22.47], [0.06, 3.915, 14.914], [7.406, 4.343, 15.313], [2.371, 2.042, 16.616], [4.766, 3.936, 20.942], [8.606, 9.182, 20.459], [4.348, 3.891, 18.69], [9.436, 10.011, 16.642], [0.632, 2.188, 20.654], [4.767, 7.434, 20.943], [4.483, 7.725, 15.024], [5.508, 7.455, 16.739], [6.79, 5.899, 17.336], [9.206, 0.927, 14.405], [1.403, 3.471, 14.173], [5.072, 6.301, 12.916], [8.266, 0.413, 10.739], [5.932, 2.156, 12.821], [4.347, 5.478, 16.536], [8.795, 6.005, 13.456], [4.914, 2.337, 13.885], [6.739, 9.082, 11.749], [5.839, 8.842, 12.93], [8.891, 3.376, 13.093], [0.982, 8.913, 14.728], [3.691, 2.06, 15.689], [3.786, 4.694, 15.217], [1.523, 9.688, 16.243], [4.68, 3.44, 15.008], [1.856, 9.909, 13.585], [8.086, 5.945, 15.024], [9.709, 8.894, 14.421]]}, "run_times": ["melt and quench of 2 cells with the learned potential PET-MAD, 64 runs (162 atoms): 2,275 to 5,627 s each on 4 vCPUs (AMD EPYC, Intel Xeon).", "r²SCAN relaxation, 128 runs (162 atoms): 109 to 960 s each on 16 vCPUs (AMD EPYC, Intel Xeon).", "HSE06 single point, 4 runs (162 atoms): 334 to 816 s each on 16 vCPUs (AMD EPYC, Intel Xeon)."]}